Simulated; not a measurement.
{"formula": "MgHgCl4", "space_group": "C2/m", "property": "one free layer's structure and bands, and the energy to peel it off the crystal", "method": {"name": "r²SCAN+rVV10, with HSE06 for the gap that is marked so", "program": "dft", "known_error": "In our tests its exfoliation energies lay within the wide scatter of measurements for three crystals and 35% under the one measurement for a fourth, the gaps of 11 monolayers were on average a fifth narrower than tunnelling spectra give on a substrate (which itself narrows them), and the ionisation energies of three dichalcogenides were within 0.15 eV of the usual values on a substrate, so that with the narrow gaps their affinities came out 0.4 to 0.6 eV too large, while wide-gap BN's ionisation energy was 1.5 eV too small. Those tests were all without HSE06."}, "notes": ["The layer's other figures leave out spin–orbit coupling.", "The shortest contact between the crystal's layers is Cl–Cl.", "The layer was relaxed with about 14 Å of vacuum between its images, keeping its symmetry, and wasn't tested for distortions or unstable vibrations. Its cell is converged to about 0.3% by its stress, with any steps made between relaxations in fixed cells.", "The space group and the ground state are the bulk crystal's, as are the sizes of the errors in the later notes, though their warnings about the method hold for the layer too.", "The remaining notes are on the crystal's structure and ground state.", "The gap of a halide in r²SCAN+rVV10 is typically 25 to 35% too narrow, by our tests."], "caution": "Some of these results are doubtful; see the notes after them.", "structure": {"free_layer": {"layer_group_in_its_standard_setting": "p2/m11", "cell": {"a": 3.73, "b": 6.576, "gamma": 90.0}, "columns": ["element", "x", "y", "height_Å"], "atoms": [["Mg", 0.0, 0.0, 0.0], ["Hg", 0.5, 0.5, 0.0], ["Cl", 0.0, 0.6864, -1.451], ["Cl", 0.5, 0.149, -1.398], ["Cl", 0.5, 0.851, 1.398], ["Cl", 0.0, 0.3136, 1.451]], "relaxed_in": "r²SCAN+rVV10"}, "bulk_crystal": {"cell": {"a": 13.392, "b": 3.734, "c": 6.593, "beta": 119.72}, "sites": [["Mg", "2a", 0, 0, 0], ["Hg", "2d", 0, 0.5, 0.5], ["Cl", "4i", 0.1232, 0, 0.438], ["Cl", "4i", 0.3797, 0, 0.027]], "relaxed_in": "r²SCAN+rVV10", "starting_structure": "a calculated one from the Alexandria database"}}, "values": {"exfoliation_energy_meV_per_Å2": 11.8, "exfoliation_energy_meV_per_atom": 48, "layer_band_gap_eV": 3.16, "layer_gap_is_direct": true, "layer_valence_top_at": "Γ", "layer_conduction_bottom_at": "Γ", "layer_band_gap_hse06_eV": 4.01, "layer_band_gap_with_spin_orbit_eV": 3.13, "layer_ionisation_energy_eV": 7.91, "layer_electron_affinity_eV": 4.74, "layer_magnetic_order": "none", "layer_thickness_between_outermost_nuclei_Å": 2.9, "layer_strain_when_freed_percent": {"least": -0.3, "greatest": -0.1}, "layer_spacing_in_the_crystal_Å": 5.81, "shortest_contact_between_layers_Å": 3.6}, "ground_state": {"method": "r²SCAN+rVV10", "program": "dft", "energy_above_hull_meV_per_atom": 31, "magnetic_order": "none"}, "notes_on_the_results": {"notes": ["Where the edges lie is less sure than the gap, since other valleys may come close.", "In HSE06, by the DFT code, at the same positions and without spin–orbit coupling, the layer's gap is 4.01 eV, direct or nearly so. The crystal's gap in HSE06 is 3.69 eV.", "In the DFT code's r²SCAN+rVV10, the layer's gap is 3.13 eV with spin–orbit coupling and 3.16 eV without."]}, "run_times": {"this_property": ["r²SCAN+rVV10 single point, 10 runs (6 atoms): from 5 s (120 k-points) to 19 s (24 k-points, cell with vacuum) on 4 vCPUs, summing to 1.9 min.", "r²SCAN+rVV10 relaxation in a fixed cell, 4 runs (6 atoms, 24 k-points, cell with vacuum): from 6 s (4 steps) to 24 s (3 steps) on 4 vCPUs, summing to 59 s.", "r²SCAN+rVV10 single point with band energies, 2 runs (6 atoms, 24 k-points, bands at 68 k-points, cell with vacuum): 12 to 21 s each on 16 vCPUs (Intel Xeon).", "r²SCAN+rVV10 single point with band energies, 2 runs (6 atoms, 24 k-points, bands at 34 k-points, cell with vacuum): 23 to 27 s each on 4 vCPUs (Intel Xeon).", "HSE06 single point with band energies, 2 runs (6 atoms): 10 s (72 k-points, bands at 3 k-points) and 18 s (15 k-points, bands at 8 k-points, cell with vacuum) on 16 vCPUs (Intel Xeon).", "r²SCAN+rVV10+SOC single point with band energies (6 atoms, 16 k-points, bands at 11 k-points, cell with vacuum): 11 s on 16 vCPUs (Intel Xeon).", "Together these used 34 vCPU-minutes."]}}